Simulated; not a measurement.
{"molecule": "WClBr", "what": "The cross section and rate for the ionisation of bromochlorotungsten by electrons, with its polarisability, in the gas", "formula": "BrClW", "about": "Each species is calculated as one molecule in vacuum, in its lowest form found. Molecules are chosen to fill series, and some have never been made.", "series": ["The ions of MClBr, in the gas", "The ions of WClX, in the gas", "The ions of WClₙBr, in the gas", "The ions of WCl₂₋ₙBrₙ, in the gas", "The ions of WClBrₙ, in the gas"], "method": {"structure": "The lowest form found of the neutral, a quintet, from starts that the learned potential OrbMol-v2 proposed. It was relaxed in ωB97X-D3(BJ), in PySCF.", "cross_section": "The binary-encounter-Bethe (BEB) model of Kim and Rudd (Phys. Rev. A 50, 3954), a formula with no fitted constant, on the binding and kinetic energies of Hartree–Fock orbitals from PySCF 2.15.1. Those are in def2-TZVP. The level with the largest share (90%) of the orbital that ωB97X-D3(BJ)'s ion lacks is moved to ωB97M-V's vertical ionisation energy, as is any that lies above that, and the others keep Hartree–Fock's energies, which are often too deep. The rates depend strongly on those levels, so they're rougher than the peak. It's the total over all the ions that a collision gives, but leaves out excitation followed by autoionisation. Orbitals of like energies are listed together. Atoms beyond Ne have that basis uncontracted, and SBKJC core potentials, after Huo and Kim (Chem. Phys. Lett. 319, 576). Ionisation from those cores is left out.", "on_G₀W₀'s_levels": "The same sum, on ωB97X-D3(BJ)'s orbitals in that basis, with their binding energies from PySCF's G₀W₀ (density-fitted, by analytic continuation), and with no level moved. Each estimates a band of the photoelectron spectrum, without spin–orbit coupling, though beyond about 20 eV a real band often breaks up into satellites. Levels that DFT puts deeper than 40 eV only keep DFT's energies, and are marked so. A level's make-up is Löwdin's, in the free atoms' orbitals. Each spin has levels of its own, which only roughly stand for the ion's multiplets.", "dipole_and_polarisability": "ωB97M-V without its VV10 term, in PySCF, with all electrons in x2c-TZVPPall and diffuse functions. The polarisability is the electronic part alone, from the dipole in small static fields."}, "checks_against_measurements": ["On 1 measured peak cross section of a transition metal's compound, BEB on Hartree–Fock's levels is off by 0.30 Å² (2.0%), but that is too few to judge. BEB on G₀W₀'s levels is off by 9.7%.", "The rates, and the cross sections away from the peak, aren't checked.", "On 23 measured first photoelectron bands of transition metals' compounds (mostly closed shells), G₀W₀ is off by a mean of 0.25 eV (2.6%) and at most 0.7 eV, which passes the limit of 5% that was set beforehand. Their deeper levels aren't checked.", "On 16 measured polarisabilities (of hydrides, halides, three metallocenes and OsO4), ωB97M-V is off by a mean of 0.31 Å³ (3.6%), which passes the limit of 6% that was set beforehand, as do its trends. It had no case like this one, so this counts as unchecked."], "doubts": ["Some of these results are doubtful; see the notes after them."], "vertical_ionisation_energy_eV": {"ωB97M-V": 8.23, "PBE0-D3(BJ)": 8.18, "r²SCAN-D4": 8.05, "B2GP-PLYP-D3(BJ)": 8.05, "CCSD(T)": 8.11}, "Hartree–Fock_orbitals_[binding_eV,kinetic_eV,electrons]": [[9.5, 38.4, 1, "moved to the ionisation energy"], [10.2, 26.6, 1], [10.9, 35.9, 1], [11.1, 39.7, 1], [11.6, 17.5, 2], [12.0, 23.9, 1], [12.6, 26.1, 1], [12.7, 22.8, 3], [13.1, 22.6, 1], [13.3, 25.0, 1], [14.1, 28.2, 1], [14.5, 24.1, 1], [14.9, 25.7, 1], [27.7, 14.2, 2], [29.2, 15.4, 2], [50.3, 51.3, 1], [51.8, 50.4, 2], [57.0, 49.0, 3], [92.4, 37.0, 1], [96.3, 36.0, 1]], "BEB_cross_section_Å²": {"10 eV": 0.169, "12 eV": 0.618, "15 eV": 2.46, "20 eV": 5.63, "30 eV": 9.28, "50 eV": 11.8, "70 eV": 12.1, "100 eV": 11.5, "200 eV": 8.82, "500 eV": 5.06, "1000 eV": 3.03}, "its_peak": {"eV": 66, "Å²": 12.1}, "BEB_rate_coefficient_for_Maxwellian_electrons_m³_per_s": {"kT = 2 eV": {"value": 4.2e-16, "with_the_methods'_highest_and_lowest_ionisation_energies": [4.2e-16, 4.5e-16]}, "kT = 3 eV": {"value": 3.2e-15, "with_the_methods'_highest_and_lowest_ionisation_energies": [3.2e-15, 3.3e-15]}, "kT = 5 eV": {"value": 2e-14, "with_the_methods'_highest_and_lowest_ionisation_energies": [2e-14, 2e-14]}, "kT = 10 eV": {"value": 9.6e-14, "with_the_methods'_highest_and_lowest_ionisation_energies": [9.6e-14, 9.6e-14]}}, "on_G₀W₀'s_levels": {"G₀W₀_levels_[binding_eV,kinetic_eV,electrons,make-up]": [[8.1, 42.0, 1, "62% W 5d, 22% Br 4p"], [9.2, 42.2, 2, "88% W 5d"], [9.4, 27.5, 1, "45% W 6s, 44% W 5d"], [11.1, 18.0, 2, "90% Br 4p"], [11.5, 20.5, 2, "72% Br 4p"], [12.0, 22.4, 3, "63% Cl 3p, 28% Br 4p"], [12.4, 23.5, 1, "56% Cl 3p, 28% Br 4p"], [12.7, 25.0, 2, "59% Cl 3p, 25% W 5d"], [13.6, 24.1, 1, "60% Cl 3p"], [13.9, 25.2, 1, "55% Cl 3p"], [23.8, 14.5, 2, "88% Br 4s"], [24.7, 15.4, 2, "85% Cl 3s"], [47.5, 50.8, 2, "100% W 5p", "DFT's"], [48.4, 49.7, 1, "98% W 5p", "DFT's"], [50.4, 49.6, 3, "99% W 5p", "DFT's"], [83.9, 37.4, 1, "99% W 5s", "DFT's"], [85.8, 37.0, 1, "99% W 5s", "DFT's"]], "BEB_cross_section_Å²": {"10 eV": 0.335, "12 eV": 1.14, "15 eV": 3.58, "20 eV": 7.08, "30 eV": 11.1, "50 eV": 13.6, "70 eV": 13.8, "100 eV": 13.0, "200 eV": 9.86, "500 eV": 5.6, "1000 eV": 3.35}, "its_peak": {"eV": 62, "Å²": 13.9}, "BEB_rate_coefficient_for_Maxwellian_electrons_m³_per_s": {"kT = 2 eV": 6.6e-16, "kT = 3 eV": 4.7e-15, "kT = 5 eV": 2.6e-14, "kT = 10 eV": 1.2e-13}, "agreement": "Its first level, at 8.06 eV, is 2% below ωB97M-V's vertical ionisation energy without its spin–orbit shift. Its peak is 15% above that on Hartree–Fock's levels, and its rate at kT = 3 eV is 43% above theirs."}, "in_ωB97M-V": {"dipole_moment_D": 1.56, "mean_polarisability_Å³": 12.1}, "atoms_in_ωB97X-D3(BJ)_Å": "W 0.000 0.000 0.000; Cl 1.884 0.280 1.230; Br -2.317 0.656 -0.022", "notes_on_the_results": {"doubts": ["The triplet of WClBr lies too close to its quintet to be sure of its spin."]}, "run_times": ["ωB97X-D3(BJ) relaxations of a neutral species, with its vibrations, and its single points in four functionals and with spin–orbit coupling, and its ions at that structure, its Hartree–Fock orbitals and its dipole in small fields, in PySCF (3 atoms): 1,240 s on 4 vCPUs (AMD EPYC).", "ωB97X-D3(BJ) single points of a neutral and its cation, with the neutral's Hartree–Fock orbitals and G0W0 levels, in PySCF (3 atoms): 73 s on 4 vCPUs (Intel Xeon)."]}